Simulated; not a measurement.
{"formula": "CrMnAs", "space_group": "P4/nmm", "property": "relaxed structure and formation energy", "method": {"name": "r²SCAN", "program": "dft", "known_error": "On magnetic metals in our tests, it missed measured formation enthalpies by 0.08 eV per atom and volumes by 2% on average. Its competing phases and elements may have used any of our builds. Put on one zero, their energies agreed within 0.13 meV per atom in nine of ten, but about one magnetic run in fifty ended in another state."}, "notes": ["A learned potential took the relaxation's first steps, and DFT finished it. No distortion of lower symmetry was looked for, except any that an order of spins or orbitals brings, so the crystal may be unstable against one.", "The hull is built from a list of measured and predicted phases of these elements, in the same method. Most of those were relaxed by a learned potential and then loosely by DFT, which in a few left the potential's cell as it was.", "In our tests the cohesive energies of 22 transition metals missed by 0.4 eV per atom on average, and a compound carries its elements' errors in proportion.", "The states at the Fermi level are averaged over about 0.1 eV.", "r²SCAN puts the magnetic metals Cr, Fe and Co too low in energy beside many of their compounds, so one that has been made can seem unstable, most of all where that element is among its competing phases. In our tests, the formation energies of CoSb, Co₂P, Zr₂Co, HfCo₂, FeGe, FeSi and Cr₃Si lay about 0.1 to 0.2 eV per atom above measured ones, but those of Pt's alloys with Cr or Fe (CrPt₃, FePt, FePt₃ and Fe₃Pt) lay about as far below.", "r²SCAN can give a metal moments that are too large, or that the real one lacks, and can choose the wrong order.", "r²SCAN's large moments on Cr or Mn made several metals' volumes over 5% too large in our tests."], "caution": "Some of these results are doubtful; see the notes after them.", "structure": {"origin_choice": 2, "cell": {"a": 3.883, "c": 6.407}, "sites": [["Cr", "2a", 0.75, 0.25, 0], ["Mn", "2c", 0.25, 0.25, 0.3387], ["As", "2c", 0.25, 0.25, 0.733]], "relaxed_in": "r²SCAN", "before_relaxation": {"source": "a calculated one from the Open Quantum Materials Database", "space_group": "P4/nmm", "origin_choice": 2, "cell": {"a": 3.762, "c": 6.014}, "sites": [["Cr", "2a", 0.75, 0.25, 0], ["Mn", "2c", 0.25, 0.25, 0.3031], ["As", "2c", 0.25, 0.25, 0.7269]]}}, "values": {"formation_energy_eV_per_atom": -0.296, "energy_above_hull_meV_per_atom": 33, "cohesive_energy_eV_per_atom": 3.49, "band_gap_eV": 0.0, "states_at_fermi_level_per_eV_per_atom": 0.16, "unenhanced_sommerfeld_coefficient_mJ_per_K2_per_mol_of_atoms": 0.37, "density_g_per_cm3": 6.25, "volume_Å3_per_atom": 16.1, "magnetic_order": "antiferromagnetic", "kind_of_order_is_decided_in_this_method": true, "net_moment_μB_per_formula_unit": 0.0, "dimensions_of_bonding": 3, "is_polar": false, "nearest_neighbours_Å": {"Mn–As": 2.53, "Cr–As": 2.59}, "neighbours": {"Cr": "4 As at 2.59 Å, 4 Cr at 2.75 Å and 4 Mn at 2.91 Å [CrAs₄ tetrahedron, angles 97 to 116°]", "Mn": "5 As (1 at 2.53 and 4 at 2.78 Å) and 4 Cr at 2.91 Å", "As": "5 Mn (1 at 2.53 and 4 at 2.78 Å) and 4 Cr at 2.59 Å"}, "shortest_distances_of_other_pairs_Å": {"Mn–Mn": 3.44}, "lowest_mixture_of_other_formulas": [{"formula": "Mn3As2", "space_group": "Ibam", "share_of_atoms": 0.556, "formation_energy_eV_per_atom": -0.43, "structure_is_from": "our own calculations"}, {"formula": "CrAs", "space_group": "P6_3/mmc", "share_of_atoms": 0.222, "formation_energy_eV_per_atom": -0.404, "structure_is_from": "the Materials Project"}, {"formula": "Cr", "share_of_atoms": 0.222}], "energy_above_that_mixture_meV_per_atom": 33}, "notes_on_the_results": {"notes": ["Through its 4 As, Cr shares edges with 4 Cr and 4 Mn, and corners with 4 Cr (Cr–As–Cr 97°) and 12 Mn. Through its 5 As, Mn shares edges with 4 Cr and 8 Mn, and corners with 12 Cr and 4 Mn (Mn–As–Mn 161°).", "The formation energy is relative to antiferromagnetic bcc Cr, antiferromagnetic δ-Mn (lower in r²SCAN than its usual form) and black As (not its usual form).", "Another structure of this formula, one from the Materials Project in space group P4/nmm too, lies 4 meV per atom below the crystal, which counts as a tie, and its volume is about 3% smaller.", "In its magnetic order, a distortion strains the crystal by up to 0.5% and shifts atoms by up to 0.05 Å, which is averaged out in the structure that is given.", "It has no gap, as the valence and conduction bands overlap, by at least 0.36 eV."]}, "run_times": {"relaxation_and_ground_state": ["r²SCAN single point, 23 runs (spin-polarised): from 8 s (6 atoms, 432 k-points, light settings) to 47 s (6 atoms, 972 k-points) on 4 vCPUs (AMD EPYC), summing to 6.0 min.", "r²SCAN single point, 8 runs (12 atoms, spin-polarised, light settings): from 7 s (250 k-points) to 17 s (243 k-points) on 16 vCPUs, summing to 79 s.", "r²SCAN relaxation (6 atoms, 400 k-points, spin-polarised, 8 steps): 21 s on 4 vCPUs (AMD EPYC).", "r²SCAN relaxation, 4 runs (spin-polarised): from 8 s (12 atoms, 196 k-points, 7 steps) to 22 s (12 atoms, 224 k-points, 9 steps) on 16 vCPUs (AMD EPYC), summing to 57 s.", "r²SCAN single point with band energies, 4 runs (6 atoms, 972 k-points, spin-polarised): from 17 s (bands at 15 k-points) to 44 s (bands at 1,198 k-points) on 16 vCPUs (AMD EPYC), summing to 1.8 min.", "Together these used 90 vCPU-minutes."]}}